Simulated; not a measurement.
{"formula": "Sr2La3CoFe4O15", "space_group": "R3m", "property": "electric field gradients and quadrupole couplings", "method": {"name": "r²SCAN+U (U = 2.3 eV on Co and 2.5 eV on Fe)", "program": "dft", "known_error": "In our tests on 74 crystals, none a known magnet or with a U, 83 quadrupole couplings lay typically 10% from the measured ones, but small ones can be far off, and in four salts with nearly degenerate d orbitals Fe's Mössbauer splittings were mostly 1.6 to 3 times too large."}, "notes": ["The gradients are for atoms at rest. Vzz is the tensor's principal value of largest size. A coupling is the size of eQVzz/h, for the isotope's tabulated quadrupole moment Q (Stone, IAEA, INDC(NDS)-0833, 2021). A site's number counts its element's sites in the structure's order.", "The gradients are those of the magnetic state, whose order, uneven filling of the orbitals or slight distortion can give a site a gradient or an asymmetry that the structure's symmetry forbids. Where it makes a site's atoms differ, the largest is given. An NQR line leaves out the hyperfine field of that order, which would split it.", "The remaining notes are on the crystal's structure and ground state.", "r²SCAN+U can choose the wrong magnetic order, or give one to a crystal that really has none."], "caution": "Some of these results are doubtful; see the notes after them.", "structure": {"cell": {"a": 5.465, "c": 33.493}, "sites": [["Sr", "3a", 0, 0, 0], ["Sr", "3a", 0, 0, 0.2045], ["La", "3a", 0, 0, 0.3975], ["La", "3a", 0, 0, 0.605], ["La", "3a", 0, 0, 0.8021], ["Co", "3a", 0, 0, 0.3016], ["Fe", "3a", 0, 0, 0.1017], ["Fe", "3a", 0, 0, 0.5027], ["Fe", "3a", 0, 0, 0.701], ["Fe", "3a", 0, 0, 0.9036], ["O", "9b", 0.163, 0.837, 0.3348], ["O", "9b", 0.1642, 0.8358, 0.7375], ["O", "9b", 0.1652, 0.8348, 0.5342], ["O", "9b", 0.1713, 0.8287, 0.1357], ["O", "9b", 0.1683, 0.8317, 0.9352]], "relaxed_in": "r²SCAN+U (U = 2.3 eV on Co and 2.5 eV on Fe)", "starting_structure": "a calculated one from the Materials Project"}, "values": {"sites": {"Sr1": {"Vzz_1e21_V_per_m2": 2.12, "asymmetry": 0.0, "isotope": "87Sr", "quadrupole_coupling_size_MHz": 15.7, "highest_NQR_line_MHz": 2.61}, "Sr2": {"Vzz_1e21_V_per_m2": -0.34, "asymmetry": 0.0, "isotope": "87Sr", "quadrupole_coupling_size_MHz": 2.47, "highest_NQR_line_MHz": 0.412}, "La1": {"Vzz_1e21_V_per_m2": -2.41, "asymmetry": 0.0, "isotope": "139La", "quadrupole_coupling_size_MHz": 12.0, "highest_NQR_line_MHz": 2.57}, "La2": {"Vzz_1e21_V_per_m2": 2.23, "asymmetry": 0.0, "isotope": "139La", "quadrupole_coupling_size_MHz": 11.1, "highest_NQR_line_MHz": 2.38}, "La3": {"Vzz_1e21_V_per_m2": -4.01, "asymmetry": 0.0, "isotope": "139La", "quadrupole_coupling_size_MHz": 20.0, "highest_NQR_line_MHz": 4.29}, "Co": {"Vzz_1e21_V_per_m2": 0.2, "asymmetry": 0.0, "Vzz_axis": "along c", "isotope": "59Co", "quadrupole_coupling_size_MHz": 1.99, "highest_NQR_line_MHz": 0.426}, "Fe1": {"Vzz_1e21_V_per_m2": 1.17, "asymmetry": 0.0}, "Fe2": {"Vzz_1e21_V_per_m2": 0.37, "asymmetry": 0.0}, "Fe3": {"Vzz_1e21_V_per_m2": -0.76, "asymmetry": 0.0}, "Fe4": {"Vzz_1e21_V_per_m2": 0.42, "asymmetry": 0.0}, "O1": {"Vzz_1e21_V_per_m2": 7.5, "asymmetry": 0.43, "isotope": "17O", "quadrupole_coupling_size_MHz": 4.64, "highest_NQR_line_MHz": 1.35}, "O2": {"Vzz_1e21_V_per_m2": 4.85, "asymmetry": 0.24, "isotope": "17O", "quadrupole_coupling_size_MHz": 3.0, "highest_NQR_line_MHz": 0.891}, "O3": {"Vzz_1e21_V_per_m2": 10.3, "asymmetry": 0.28, "isotope": "17O", "quadrupole_coupling_size_MHz": 6.39, "highest_NQR_line_MHz": 1.89}, "O4": {"Vzz_1e21_V_per_m2": 9.91, "asymmetry": 0.17, "isotope": "17O", "quadrupole_coupling_size_MHz": 6.14, "highest_NQR_line_MHz": 1.83}, "O5": {"Vzz_1e21_V_per_m2": 8.07, "asymmetry": 0.38, "isotope": "17O", "quadrupole_coupling_size_MHz": 5.0, "highest_NQR_line_MHz": 1.46}}}, "ground_state": {"method": "r²SCAN+U", "program": "dft", "energy_above_hull_meV_per_atom": 23, "magnetic_order": "antiferromagnetic", "kind_of_order_is_decided_in_this_method": false}, "notes_on_the_results": {"notes": ["At Co, a coarser mesh of k-points changes the gradient by 8%.", "By Löwdin's projections, Co's d orbitals hold 7.26 electrons, and dxy + dx²−y² − (dxz + dyz)/2 − dz² is +0.01, with z along the axis of Vzz. These counts move charge from anions to cations, so they compare only between sites with like neighbours, and to about 0.03 electron. A positive imbalance makes Vzz more positive, but uneven p orbitals, which aren't counted, often outweigh it.", "At Sr1, Sr2, La1, La2, La3, Fe1, Fe2, Fe3, Fe4, O1, O2, O3, O4 and O5, a coarser mesh of k-points may change the gradient by up to a quarter, or by 0.04 × 10²¹ V/m² where it is small.", "The remaining notes are on the crystal's structure and ground state.", "The magnetic order is undecided, since a last start reached a state below the one that is given, and no other orders were tried there.", "Against the structure on which the magnetic orders were first compared, the lowest one's relaxation shifts atoms by up to 0.05 Å.", "Relaxed from bonds that are long and short in turn from ion to ion, which the starting structure's symmetry forbids, the crystal reaches a state with opposed spins that lies 68 meV per Co or Fe atom below the state that is given. That shifts atoms by up to 0.29 Å, and the gain includes any tilts or other moves that come with it. So it would distort, and the values are the undistorted crystal's.", "The electrons with a U may settle in several states, and this is the lowest that a search found in this cell.", "The crystal comes out as a metal with its U, which suits insulators: a U favours moments, and an order of charges or orbitals that would open a gap can be missed."]}, "run_times": {"this_property": ["r²SCAN+U single point with electric field gradients, 2 runs (50 atoms, spin-polarised): 2.5 min (121 k-points) and 4.2 min (200 k-points) on 16 vCPUs (AMD EPYC).", "r²SCAN+U single point (50 atoms, 196 k-points, spin-polarised): 3.9 min on 16 vCPUs (AMD EPYC).", "Together these used 2.8 vCPU-hours."]}}